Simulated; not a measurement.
{"material": "amorphous SiO₂/largely crystalline HfO₂ with an oxide layer of 50% Ga and 50% Sc, at 3.6×10¹⁴ cations/cm²", "family": "thinner and thicker dipole layers between amorphous silica and largely crystalline hafnia", "design": {"dopant": "Sc", "codopant": "Ga", "share": 50, "cations": 4}, "added_cations_1e14_per_cm2": {"Ga": 1.81, "Sc": 1.81}, "method": "Learned potentials made this structure. NEP89 quenched the two films, and PET-MAD relaxed them, and then, with every mass set to 25 u, melted the middle of the stack at 5000 K, held it at 3200 K for 4.5 ps, cooled it to 1400 K in 9 ps and then to 100 K, and relaxed it. r²SCAN at 500 eV (PAW, Γ point, dipole correction) then relaxed it for up to 12 steps, towards 0.12 eV/Å. Atoms tagged 0 stayed where the potentials put them, and those tagged 2 moved as one body. The undoped stacks' and crystalline oxides' values were calculated beforehand in the DFT code, with the same PAW files. A threshold shift is the vacuum step of a blank, which is the same stack with a layer of HfO₂, less this stack's. The blank's layer has as many cations as this one. What HSE06 adds to the blank is taken from a blank with eight. No cell was tested for whether bonds still join the silica to the hafnia.", "check_against_measurements": "At this dose the method failed its check. With La, Al and Y, mean shifts from the blank were 0.165 V off, where predicting no shift gives 0.166, though the three came out in the measured order. From the stack with no layer, which wasn't the check's zero, they were 0.05 V off. The measured values were interpolated or scaled from other doses, and the other elements and quantities are unchecked at this one. No measured shift was compared for Ga. Measured with Sc alone, in other stacks: −0.05 V for a whole film of its oxide, with fixed charge taken out (Adachi et al., ECS Transactions 11(4), 157, 2007).", "limits": "There is no silicon channel, gate metal or fixed charge, and the layer was put at the interface by hand. The potentials have no explicit long-range electrostatics. PET-MAD's energies favour large dipoles more than r²SCAN's do, so it probably exaggerates differences between layers. The slab's free faces can set its gap. The melt's height is fixed by an assumed volume for each oxide, which the added thickness mostly repeats.", "note": "This is one small glass. Its step scatters from glass to glass by 0.6 to 1.2 V, depending on the layer, so only the mean of many is a prediction. A state's shares are as the DFT code divides it among the atoms, and another division would give other shares.", "zero_of_the_shifts": "The blank only adds HfO₂ to HfO₂, which should shift nothing, yet its vacuum step lies 0.21 ± 0.05 V from that of the stack with no layer, for an unknown cause. So the zero of these shifts is unsure by about that much, and those from the blank were mostly more negative than the measured ones. This layer's mean shift is negative from the blank and positive from the stack with no layer, so the calculation doesn't show which way it moves a threshold.", "threshold_shift_of_all_cells_V": {"mean": -0.055, "standard_error": 0.077, "cells": 127, "mean_from_the_stack_with_no_layer": 0.153}, "r2SCAN": {"vacuum_step_hafnia_less_silica_eV": -2.782, "slab_gap_eV": 2.78, "highest_filled_state_shares": {"O": 0.95, "Si": 0.04, "Hf": 0.0, "Sc": 0.01, "Ga": 0.0}, "lowest_empty_state_shares": {"O": 0.45, "Si": 0.0, "Hf": 0.54, "Sc": 0.0, "Ga": 0.01}, "threshold_shift_V": 1.975, "largest_force_left_eV_per_angstrom": 0.06, "dopants": {"Ga": {"effective_coordination_number": 3.8, "oxygen_bond_angstrom": 1.824, "share_of_its_oxygens_on_Si": 0.5, "share_of_its_oxygens_on_Hf": 0.5}, "Sc": {"effective_coordination_number": 4.01, "oxygen_bond_angstrom": 1.996, "share_of_its_oxygens_on_Si": 0.67, "share_of_its_oxygens_on_Hf": 0.56}}, "Si_O_Si_bridges": 41, "oxygens_on_one_Si": 14, "O_O_bonds": 0}, "HSE06_on_that_structure": {"vacuum_step_hafnia_less_silica_eV": -2.965, "slab_gap_eV": 3.861}, "structure_from_the_learned_potentials": {"cell_angstrom": [10.5, 10.5, 28.0], "elements": "O Si Si O O Si Si O O Si O O Si O O O O O Si O O O O O O O O O Si O O Si O O O Si Si O O O Si O O O Si O O Si O O Si Si Si O Si O O O O Si O O Si Si Si O Si Si O O O O Hf Hf O Hf Hf O O O Hf Hf O O O O O O O O O O Hf O O O Hf Hf Hf O O O O O O Hf O Hf O O O O O O O O O Hf Hf Hf O O O Hf O O O Hf O O Hf Hf Hf O O Hf O O Hf O O Hf O Hf Sc Ga Sc O Ga O O O O O", "tags": "1000101111101001001100001010101011101111000010000101110001101010001001101211121122121222121222211212211122211212112222212111111212112122221111221111111111", "positions_angstrom": [[10.026, 0.054, 10.184], [2.773, 7.508, 6.312], [5.548, 6.995, 7.116], [3.584, 1.217, 8.057], [2.66, 1.572, 10.631], [3.217, 6.475, 8.822], [9.55, 5.838, 10.672], [2.387, 3.005, 12.984], [4.478, 10.246, 9.89], [5.92, 9.719, 10.414], [7.666, 2.575, 9.51], [2.497, 7.604, 7.912], [2.198, 1.607, 12.2], [8.548, 8.969, 6.154], [0.393, 4.509, 6.891], [10.492, 9.139, 12.378], [6.854, 7.806, 7.628], [10.115, 5.268, 9.254], [3.918, 1.24, 9.64], [5.935, 8.158, 10.4], [9.142, 8.653, 8.724], [6.147, 5.694, 6.355], [2.276, 0.732, 5.925], [8.913, 0.657, 7.691], [9.164, 4.757, 11.85], [10.33, 0.14, 5.547], [0.624, 1.25, 12.25], [8.212, 4.478, 7.598], [10.049, 0.132, 11.822], [4.796, 1.503, 5.775], [9.543, 6.578, 13.836], [2.027, 4.667, 6.844], [3.206, 6.417, 10.483], [8.678, 0.488, 12.584], [5.071, 2.262, 10.103], [0.05, 9.358, 9.145], [6.174, 3.353, 9.652], [3.011, 0.528, 13.068], [8.458, 4.011, 16.754], [5.981, 0.677, 14.296], [6.69, 4.342, 7.055], [7.545, 0.778, 5.431], [4.416, 7.71, 6.16], [2.776, 3.269, 6.435], [7.468, 4.449, 15.498], [5.593, 3.934, 8.198], [2.401, 5.958, 5.877], [9.656, 5.201, 7.706], [9.346, 6.672, 7.095], [7.074, 6.075, 13.136], [8.824, 0.057, 6.159], [2.271, 4.222, 14.038], [0.909, 8.062, 11.567], [1.12, 8.576, 10.046], [1.202, 10.078, 6.252], [2.55, 5.073, 8.333], [4.798, 6.534, 8.476], [0.298, 6.607, 11.375], [7.097, 5.986, 15.904], [6.364, 1.635, 6.188], [6.229, 4.549, 10.671], [6.475, 1.238, 7.77], [8.599, 5.44, 13.208], [3.366, 1.736, 6.542], [7.773, 1.135, 8.754], [0.888, 9.844, 7.843], [3.205, 6.613, 12.127], [8.456, 7.984, 7.42], [6.737, 3.186, 5.943], [2.453, 5.511, 13.066], [7.229, 10.478, 9.8], [1.851, 8.677, 5.659], [5.801, 7.239, 14.485], [4.733, 2.109, 22.143], [6.969, 4.573, 18.815], [8.327, 9.061, 18.377], [4.853, 7.18, 18.402], [2.982, 0.96, 22.567], [2.325, 7.971, 12.34], [4.279, 5.356, 18.266], [2.98, 10.026, 21.04], [6.485, 10.025, 21.038], [8.419, 4.189, 14.243], [4.733, 3.362, 20.562], [4.17, 8.822, 14.474], [6.485, 8.652, 22.508], [9.983, 8.651, 22.52], [8.244, 8.614, 20.557], [7.027, 1.594, 17.534], [2.981, 6.213, 22.569], [1.713, 5.26, 17.695], [4.733, 0.637, 20.752], [9.98, 4.771, 21.044], [8.232, 5.89, 20.749], [6.484, 0.96, 22.566], [7.046, 8.629, 14.142], [8.28, 5.962, 17.972], [4.732, 7.359, 22.14], [4.822, 0.778, 18.573], [1.225, 8.613, 20.557], [8.235, 3.364, 20.56], [2.953, 8.009, 18.183], [9.99, 10.197, 18.873], [3.498, 4.256, 15.153], [1.232, 0.64, 20.751], [2.979, 4.773, 21.047], [4.731, 5.887, 20.754], [1.107, 0.908, 18.164], [9.696, 4.618, 18.852], [6.484, 3.401, 22.514], [1.847, 2.758, 17.47], [8.235, 0.64, 20.748], [1.35, 7.865, 16.144], [9.96, 2.203, 17.784], [1.232, 3.362, 20.564], [2.978, 8.652, 22.508], [6.482, 6.212, 22.567], [8.235, 2.107, 22.142], [6.482, 4.774, 21.044], [0.212, 4.029, 16.905], [4.734, 8.612, 20.557], [6.181, 3.511, 15.43], [6.428, 10.036, 18.963], [5.819, 1.682, 15.981], [9.995, 6.084, 16.657], [4.823, 7.509, 16.447], [4.564, 2.464, 17.486], [8.234, 7.359, 22.14], [9.638, 7.426, 18.714], [9.978, 3.399, 22.518], [3.164, 8.991, 16.271], [1.029, 7.102, 17.971], [1.229, 7.36, 22.141], [2.966, 0.292, 18.996], [9.979, 6.208, 22.569], [9.983, 10.021, 21.042], [9.982, 0.956, 22.569], [1.23, 5.888, 20.753], [8.208, 2.926, 18.532], [4.646, 10.47, 16.763], [5.852, 10.157, 12.038], [3.368, 4.05, 17.099], [2.982, 3.402, 22.519], [1.232, 2.106, 22.146], [9.916, 7.663, 15.336], [7.27, 10.199, 13.273], [6.42, 6.424, 11.144], [4.714, 6.788, 12.722], [4.532, 10.222, 13.356], [8.253, 6.729, 10.483], [8.71, 8.747, 16.515], [6.903, 7.394, 18.453], [0.968, 4.115, 15.039], [1.734, 10.411, 16.653]]}, "structure_after_r2SCAN": {"cell_angstrom": [10.5, 10.5, 28.0], "elements": "O Si Si O O Si Si O O Si O O Si O O O O O Si O O O O O O O O O Si O O Si O O O Si Si O O O Si O O O Si O O Si O O Si Si Si O Si O O O O Si O O Si Si Si O Si Si O O O O Hf Hf O Hf Hf O O O Hf Hf O O O O O O O O O O Hf O O O Hf Hf Hf O O O O O O Hf O Hf O O O O O O O O O Hf Hf Hf O O O Hf O O O Hf O O Hf Hf Hf O O Hf O O Hf O O Hf O Hf Sc Ga Sc O Ga O O O O O", "tags": "1000101111101001001100001010101011101111000010000101110001101010001001101211121122121222121222211212211122211212112222212111111212112122221111221111111111", "positions_angstrom": [[10.108, 0.046, 10.212], [2.773, 7.508, 6.312], [5.548, 6.995, 7.116], [3.584, 1.217, 8.057], [2.723, 1.368, 10.604], [3.217, 6.475, 8.822], [9.693, 5.829, 10.699], [2.633, 2.978, 12.77], [4.593, 10.181, 9.793], [6.013, 9.622, 10.316], [7.671, 2.565, 9.513], [2.497, 7.604, 7.912], [2.343, 1.507, 12.173], [8.548, 8.969, 6.154], [0.393, 4.509, 6.891], [10.63, 9.082, 12.376], [6.854, 7.806, 7.628], [10.115, 5.268, 9.254], [3.989, 1.169, 9.606], [6.053, 8.065, 10.256], [9.142, 8.653, 8.724], [6.147, 5.694, 6.355], [2.276, 0.732, 5.925], [8.913, 0.657, 7.691], [9.318, 4.651, 11.766], [10.33, 0.14, 5.547], [0.766, 1.184, 12.312], [8.212, 4.478, 7.598], [10.185, 0.088, 11.845], [4.796, 1.503, 5.775], [9.712, 6.436, 13.758], [2.027, 4.667, 6.844], [3.257, 6.396, 10.467], [8.812, 0.444, 12.596], [5.082, 2.242, 10.11], [0.05, 9.358, 9.145], [6.18, 3.338, 9.639], [3.16, 0.479, 13.105], [8.882, 3.768, 16.632], [6.124, 0.568, 14.147], [6.69, 4.342, 7.055], [7.545, 0.778, 5.431], [4.416, 7.71, 6.16], [2.776, 3.269, 6.435], [7.829, 4.277, 15.448], [5.593, 3.934, 8.198], [2.401, 5.958, 5.877], [9.656, 5.201, 7.706], [9.346, 6.672, 7.095], [7.226, 5.875, 13.14], [8.824, 0.057, 6.159], [2.573, 4.125, 13.893], [1.038, 8.019, 11.534], [1.131, 8.53, 10.007], [1.202, 10.078, 6.252], [2.55, 5.073, 8.333], [4.798, 6.534, 8.476], [0.495, 6.528, 11.38], [7.535, 5.799, 15.921], [6.364, 1.635, 6.188], [6.288, 4.541, 10.651], [6.475, 1.238, 7.77], [8.774, 5.289, 13.144], [3.366, 1.736, 6.542], [7.773, 1.135, 8.754], [0.888, 9.844, 7.843], [3.363, 6.609, 12.086], [8.456, 7.984, 7.42], [6.737, 3.186, 5.943], [2.66, 5.508, 13.056], [7.307, 10.452, 9.786], [1.851, 8.677, 5.659], [6.063, 7.103, 14.385], [5.288, 1.815, 21.978], [7.447, 4.324, 18.722], [8.83, 8.831, 18.225], [5.32, 6.904, 18.275], [3.537, 0.667, 22.403], [2.473, 7.969, 12.3], [4.706, 5.081, 18.152], [3.535, 9.732, 20.875], [7.04, 9.731, 20.874], [8.7, 4.009, 14.143], [5.288, 3.068, 20.397], [4.427, 8.679, 14.404], [7.04, 8.358, 22.344], [10.538, 8.357, 22.355], [8.799, 8.32, 20.392], [7.385, 1.418, 17.43], [3.535, 5.919, 22.404], [2.166, 5.05, 17.49], [5.288, 0.343, 20.588], [10.535, 4.477, 20.88], [8.787, 5.596, 20.584], [7.039, 0.666, 22.402], [7.271, 8.509, 14.045], [8.73, 5.734, 17.854], [5.287, 7.066, 21.975], [5.366, 0.57, 18.434], [1.779, 8.32, 20.392], [8.79, 3.07, 20.395], [3.419, 7.744, 18.106], [10.533, 9.933, 18.725], [3.842, 4.109, 14.957], [1.787, 0.347, 20.586], [3.534, 4.479, 20.882], [5.286, 5.593, 20.589], [1.613, 0.721, 18.055], [10.192, 4.367, 18.703], [7.039, 3.108, 22.35], [2.27, 2.571, 17.325], [8.79, 0.346, 20.583], [1.776, 7.698, 16.061], [10.404, 1.937, 17.639], [1.786, 3.068, 20.399], [3.533, 8.359, 22.343], [7.037, 5.918, 22.402], [8.79, 1.813, 21.977], [7.037, 4.48, 20.879], [0.635, 3.807, 16.769], [5.288, 8.318, 20.392], [6.506, 3.382, 15.417], [6.988, 9.811, 18.818], [6.169, 1.52, 15.849], [10.433, 5.871, 16.526], [5.226, 7.266, 16.326], [4.884, 2.198, 17.282], [8.789, 7.066, 21.975], [10.099, 7.196, 18.564], [10.533, 3.105, 22.353], [3.583, 8.805, 16.229], [1.486, 6.869, 17.84], [1.784, 7.066, 21.976], [3.499, 0.061, 18.857], [10.534, 5.914, 22.404], [10.538, 9.728, 20.877], [10.537, 0.662, 22.404], [1.785, 5.594, 20.588], [8.684, 2.664, 18.372], [5.158, 10.199, 16.685], [5.954, 9.97, 11.955], [3.787, 3.854, 16.902], [3.537, 3.108, 22.354], [1.786, 1.813, 21.981], [10.342, 7.46, 15.208], [7.402, 10.066, 13.14], [6.553, 6.394, 11.126], [4.901, 6.765, 12.623], [4.657, 10.099, 13.27], [8.434, 6.795, 10.679], [9.158, 8.56, 16.36], [7.364, 7.167, 18.345], [1.299, 3.932, 14.898], [2.219, 10.27, 16.531]]}, "run_times": ["melt and quench of 2 cells with the learned potential PET-MAD, 64 runs (154 atoms): 1,962 to 5,348 s each on 4 vCPUs (AMD EPYC, Intel Xeon).", "r²SCAN relaxation, 128 runs (154 atoms): 89 to 797 s each on 16 vCPUs (AMD EPYC, Intel Xeon).", "HSE06 single point, 4 runs (154 atoms): 390 to 873 s each on 16 vCPUs (AMD EPYC, Intel Xeon)."]}